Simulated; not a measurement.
{"material": "amorphous Y₆₆Zr₁₈Si₉Hf₇ oxide", "nominal_atomic_percent": {"Hf": 2.62, "O": 62.55, "Si": 3.37, "Y": 24.72, "Zr": 6.74}, "how_its_cells_were_made": "The learned potential PET-MAD-S 1.6 cooled 6 melts of about 100 atoms (starting temperature 3500 to 4000 K) at 77 to 270 K/ps, with its pressure corrected to DFT's, to 45% of their starting temperature, and then to 300 K in a few ps. VASP, in r²SCAN+rVV10 without spin, then relaxed each glass's atoms and volume at 0 K. Springs kept the hot anions from pairing. So fast a quench leaves more disorder than a real glass has, and the composition may really crystallise or unmix.", "cell": "Number 2 of 6. One cell's values scatter about the glass's.", "atoms_in_the_cell": {"Hf": 2, "O": 65, "Si": 4, "Y": 26, "Zr": 7}, "structure": {"method": "A learned potential's quench, last relaxed in r²SCAN+rVV10 by our DFT code.", "cubic_cell_side_angstrom": 11.255, "positions_angstrom": {"Hf": [[5.45, 9.77, 10.2], [7.01, 4.58, 7.56]], "O": [[10.45, 2.48, 7.59], [2.61, 7.57, 2.42], [2.35, 7.28, 4.94], [3.02, 10.11, 5.76], [9.51, 2.01, 1.56], [5.49, 2.93, 0.03], [2.82, 6.01, 9.59], [4.74, 2.83, 8.43], [5.23, 7.35, 3.24], [8.67, 4.48, 6.07], [5.33, 8.41, 5.61], [8.13, 6.23, 8.01], [7.73, 2.69, 8.03], [4.56, 0.38, 10.48], [2.33, 1.45, 5.35], [0.07, 2.45, 10.11], [0.27, 6.58, 3.42], [6.71, 1.41, 1.95], [7.99, 10.39, 2.85], [10.83, 10.55, 1.72], [8.24, 2.22, 4.25], [1.35, 7.82, 7.59], [6.51, 6.03, 5.32], [1.97, 4.0, 8.34], [1.47, 9.88, 3.56], [1.5, 0.1, 9.85], [4.7, 8.84, 0.51], [0.46, 5.35, 6.71], [7.13, 10.13, 0.05], [0.09, 3.47, 4.82], [0.36, 3.42, 2.01], [2.81, 4.05, 5.88], [9.59, 11.2, 7.63], [1.59, 8.66, 10.57], [4.23, 2.98, 2.98], [10.67, 5.26, 9.45], [5.37, 0.84, 5.25], [1.58, 1.56, 7.63], [4.47, 8.97, 8.52], [10.12, 7.77, 5.89], [7.53, 8.09, 4.04], [7.74, 8.93, 6.98], [7.0, 4.57, 9.67], [9.29, 4.64, 3.34], [6.66, 4.59, 2.66], [6.83, 8.15, 9.7], [9.43, 7.43, 0.84], [6.49, 10.95, 8.59], [1.09, 5.96, 0.46], [0.13, 1.06, 3.48], [3.68, 0.42, 7.52], [10.42, 10.08, 4.49], [5.26, 10.39, 3.0], [7.72, 11.05, 5.5], [5.16, 5.6, 7.83], [2.49, 5.1, 3.3], [2.36, 1.29, 1.78], [8.14, 1.86, 10.63], [9.01, 4.67, 0.23], [2.76, 3.33, 10.87], [9.77, 8.19, 9.48], [1.04, 10.59, 7.13], [10.04, 10.88, 10.35], [6.22, 3.5, 5.89], [4.63, 5.82, 0.53]], "Si": [[2.34, 0.26, 6.51], [0.1, 10.7, 3.27], [1.9, 6.58, 3.5], [6.14, 7.41, 4.59]], "Y": [[6.19, 7.54, 7.73], [9.38, 3.41, 9.56], [6.3, 1.71, 9.52], [2.29, 9.46, 8.75], [3.57, 9.15, 3.79], [8.44, 9.89, 8.96], [2.67, 5.89, 7.26], [5.4, 10.47, 6.68], [4.46, 1.5, 1.34], [0.86, 8.87, 5.63], [7.44, 3.34, 0.97], [4.34, 2.53, 6.23], [8.32, 6.53, 10.32], [2.97, 7.28, 0.26], [2.11, 2.81, 3.46], [4.68, 4.63, 9.99], [10.5, 5.61, 1.56], [2.96, 1.74, 9.37], [0.51, 1.42, 0.78], [10.36, 5.59, 5.06], [6.52, 8.94, 1.93], [10.86, 8.93, 0.03], [10.54, 6.86, 7.96], [8.62, 0.2, 0.91], [8.73, 1.65, 6.46], [4.57, 5.13, 2.51]], "Zr": [[1.33, 4.63, 10.2], [8.68, 9.28, 5.23], [1.02, 3.29, 6.65], [6.74, 0.5, 3.75], [10.14, 2.72, 3.28], [11.16, 0.74, 8.69], [7.42, 4.21, 4.45]]}}, "density": {"method": "The volume that VASP's r²SCAN+rVV10 gave after the learned potential's quench.", "known_error": "It was 4% from the measured density (root mean square) in 45 oxide glasses and dense films.", "g_per_cm3": 5.19}, "thermal_conductivity": {"method": "Calculated by the harmonic theory of Allen and Feldman, in r²SCAN+rVV10 without spin, by our plane-wave PAW DFT code. That relaxed the cell's atoms again at its volume, to 0.003 eV/Å, and found its force constants by perturbation theory, at 500 eV and Γ. They were interpolated to 4×4×4 wavevectors, with the long-ranged forces of the Born charges. A mode's diffusivity sums its couplings to the others by the heat flux, and we gave that sum's delta function a Gaussian's standard deviation of 1 meV, which is four spacings of the lower half of the modes. The modes have Bose–Einstein statistics, and the structure is frozen at every temperature. Anharmonicity, the long free paths of sound waves, any electrons' heat and a film's interfaces are left out.", "known_error": "It usually reads low, and it failed its check on films. For about 55 bulk oxide glasses at room temperature, it gave a median 0.8 of the measured value, and 0.65 to 1.1 for eight in ten. About a quarter of those were measured as diffusivities, which we multiplied by our own heat capacities. For 19 oxide and nitride films the median was 0.8 too, but that range was 0.5 to 1.6, and it predicted the changes between one laboratory's films no better than assuming none. In–Zn and In–Ga–Zn oxides read 0.45 to 0.75, and no oxide of Hf or Zr could be checked. Other temperatures are nearly unchecked, and the cold values can be much lower still, as Si₃N₄'s was at 100 K.", "at_300_k_w_per_m_k": 0.863, "along_x_y_and_z_at_300_k_w_per_m_k": [0.882, 0.833, 0.873], "by_temperature_w_per_m_k": {"100 K": 0.448, "150 K": 0.618, "200 K": 0.733, "250 K": 0.81, "300 K": 0.863, "400 K": 0.926, "500 K": 0.96, "600 K": 0.98}}, "dielectric_response": {"method": "Perturbation theory in r²SCAN+rVV10 by our DFT code, on a shifted 2×2×2 mesh, with the ions' part from the harmonic modes at Γ. One soft mode can dominate that part in a cell.", "known_error": "These weren't themselves checked against measurements. In 356 oxide cells both constants were a median 2% above those of a method in VASP, whose static constant erred by about 25% against measured oxides. That one was 1.6 to 1.8 times too high for five of nine films with much La or Zr, and only 0.4 to 0.6 of the four highest measured constants, those of Nb₂O₅, SrTa₂O₆, LaLuO₃ and a bismuth borate.", "electronic_dielectric_constant": 3.89, "static_dielectric_constant": 17.8, "mean_born_charges_e": {"Hf": 4.62, "O": -2.36, "Si": 3.36, "Y": 3.74, "Zr": 4.82}}, "notes_on_the_results": {"remarks": ["3 of the 6 melts showed Bragg peaks at first, and ended amorphous only when cooled again, faster."]}, "run_times": ["r²SCAN+rVV10 relaxation, perturbation theory with a field and Allen–Feldman sums in our DFT code (104 atoms): 630 s on 16 vCPUs (AMD EPYC)."]}